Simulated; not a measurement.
{"formula": "Ba2AlWO6", "space_group": "I4/mmm", "property": "magnetic ground state among collinear orders", "method": {"name": "r²SCAN+U (U = 3 eV on W)", "program": "dft", "known_error": "On oxides and halides with a U in our tests, it told rightly whether a magnet has a net moment or is an antiferromagnet in 158 of 184, missed measured ordered moments by 0.3 μB on average, and gave an order to 10 of 11 that really have none. Its competing phases and elements may have used any of our builds. Put on one zero, their energies agreed within 0.13 meV per atom in nine of ten, but about one magnetic run in fifty ended in another state."}, "notes": ["The moments are spins alone, and a site's is that within a sphere whose radius is about 0.4 of its atom's shortest bond. That holds only a third to three quarters of a 4d or 5d ion's spin.", "A label such as O2 counts that element's sites, in the structure's order.", "The values with spin–orbit coupling rest on a further run, with no atom moved and the spins started along c. All the others leave it out.", "The gap in r²SCAN+U may be too narrow, but a U on Mo or W can also open a gap in a crystal that is really a metal.", "The magnetic orders were compared without spin–orbit coupling, which is strong on W, and can change which is lowest.", "A U can give moments to a compound with one d electron that really has none, as it does the metal SrVO₃, and VO₂, whose ions really pair."], "caution": "Some of these results are doubtful; see the notes after them.", "structure": {"cell": {"a": 5.662, "c": 7.85}, "sites": [["Ba", "4d", 0, 0.5, 0.25], ["Al", "2a", 0, 0, 0], ["W", "2b", 0, 0, 0.5], ["O", "4e", 0, 0, 0.255], ["O", "8h", 0.2445, 0.2445, 0]], "relaxed_in": "r²SCAN+U (U = 3 eV on W)", "starting_structure": "a calculated one from the Alexandria database"}, "values": {"magnetic_order": "antiferromagnetic", "kind_of_order_is_decided_in_this_method": true, "net_moment_μB_per_formula_unit": 0.0, "site_moments_μB": {"W": [0.42, -0.42], "O2": [0.03, -0.03]}, "with_spin_orbit": {"sizes_of_spin_moments_μB": {"W": 0.4}}, "without_it_on_the_same_k_points": {"sizes_of_spin_moments_μB": {"W": 0.42}}, "list_of_orders": [{"order": "the ground state's order (spins opposed in half of the W–W pairs at 5.61 Å and all at 5.66 Å)", "energy_meV_per_magnetic_atom": -20}, {"order": "spins opposed in half of the W–W pairs at 5.61 Å and half at 5.66 Å", "energy_meV_per_magnetic_atom": -10.1}, {"order": "parallel spins", "energy_meV_per_magnetic_atom": 0}, {"order": "spins opposed in all of the W–W pairs at 5.61 Å and none at 5.66 Å", "energy_meV_per_magnetic_atom": 0.2}]}, "ground_state": {"method": "r²SCAN+U", "program": "dft", "energy_above_hull_meV_per_atom": 73}, "notes_on_the_results": {"notes": ["By their coarse meshes of k-points, the list's energies can be several meV off.", "The lowest calculated mixture of competing phases rests on the fitted energy of W, with which that metal's compounds are usually off by 0.1 eV for each of its atoms, and seldom by over 0.3. Alloys and other metal-rich compounds of W are left out in r²SCAN+U, and one of them might lower the mixture.", "Spins are opposed in half of the W–W pairs at 5.61 Å and in all at 5.66 Å. The spins form alternating (110) layers, 4.0 Å apart.", "This is the lowest state found from five collinear starts. The list's distances and energies, per W, are from rougher runs with fewer k-points, on the structure relaxed from parallel spins. With the two compared states relaxed and with the full k-points, this state lies 20 meV per W below parallel spins. The list leaves out the state without moments, which lies at +520.", "The electrons with a U may settle in several states, and this is the lowest that a search found in this cell."]}}